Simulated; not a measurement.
{"property": "core-level binding energies and their shifts (XPS)", "surface": "Mo(110), with half a layer of O in threefold hollows (2×1)", "species": "Ti(OiPr)4 (tetraisopropoxotitanium), after a reaction on the surface. It is split into C9H21O3Ti (bonded to the surface's Mo and O) and C3H7O (bonded to the surface's Mo). Within the adsorbate 1 Ti–O bond opened.", "structure_from": "r²SCAN+rVV10 in our DFT code relaxed it, after a search with a learned potential. That search was for the whole adsorbate and met this product on the way, so other products may lie lower, and the barrier to it wasn't calculated. In that functional it lies at -3.82 eV from the clean slab and the free adsorbate.", "series": ["Core levels of the products of the adsorption of compounds of Ti on Mo(110), with half a layer of O in threefold hollows (2×1), changing the ligands", "Core levels of the products of the adsorption of Ti(OiPr)4 on metals with adsorbed O, changing the metal, with its usual cover of O", "Core levels of the products of the adsorption of Ti(OiPr)4 on the metals, nitrides and oxides that meet in selective deposition, changing the surface"], "slab": "The slab was cut from the bulk crystal, with 4 atomic layers. The lowest 2 are held at the bulk's places. Its pattern was then repeated in a wider cell. Here its cell has 104 Mo, 17 O, Ti, 12 C and 28 H in all, on 1.82 nm², which makes 0.55 of the added species per nm². The pattern of O is borrowed from W(110).", "definition": "A binding energy is the energy that takes one electron out of that atom's core shell, with the other electrons relaxed and the nuclei held, as in the main line of an X-ray photoelectron spectrum (XPS). It counts from the Fermi level. For a shift from a gas, the clean face's work function is added. A shift is this line less the other, so that a positive one is a higher binding energy. Its initial-state part is the change in the depth of the shell's Kohn–Sham level without a hole, and its final-state part is the rest, which is negative where the hole is better screened. Satellites, multiplets and vibrations are left out.", "method": "Plane-wave PAW DFT in VASP 6.6.1, in r²SCAN, RPBE and PBEsol, all on that one structure, with a cutoff of 450 eV, real-space projectors, Gaussian smearing of 0.15 eV, a shifted 3×3 mesh, and the Coulomb kernel cut off across the vacuum. The PAW files are Mo_sv, O, Ti_sv, C and H. Each energy is the difference of two self-consistent total energies, with and without the hole (ΔSCF). The hole is spherical and has no spin, and the rest of the core is frozen. The runs have no spin. The electron goes to the Fermi level. Our own classical correction, for a charge and its mirror image with the calculated dipole, takes out the repulsion of the hole's periodic images. Charges are Bader's, from critic2, and count the hole's own. They're only a rough guide to a shift, since a hole makes its atom's basin swell, and the border between two atoms of one element moves easily. So a species' gain of Bader electrons overstates what the hole draws from the slab, most of all where its atom is bonded to the surface. A bond here is a distance within about 0.4 Å of the sum of two covalent radii.", "scale": "The calculation gives only differences, so each functional is made to match one measured line of each element, which no shift depends on: Ti 2p3/2 at 453.8 eV from the Fermi level in titanium (as given by the X-Ray Data Booklet); O 1s at 539.9 eV in H2O gas (as given by Ozaki et al., 2016); C 1s at 290.84 eV in CH4 gas (as given by Wang and Chong, 2025); Mo 3d5/2 at 227.9 eV from the Fermi level in molybdenum (as given by the X-Ray Data Booklet).", "known_errors": "Our lab check was on faces of metals, clean and with atoms or small molecules. r²SCAN missed 19 measured shifts of the substrate's own top atoms by 0.07 eV on average, or 20% of their mean size (RPBE by 0.06 eV and PBEsol by 0.06 eV), and by 0.1 at most, and had the right sign in 15 of the 15 of 0.2 eV or more. It missed 34 binding energies by 0.20 eV on average, or 0.05% (RPBE by 0.26 eV and PBEsol by 0.27 eV), and by 0.7 at most. In a change of those from one species or surface to another it missed by 0.29 eV, or 23% of the changes' mean size. That met our own marks. It had no case like this one, with such a species on this sort of substrate, so these values' errors may be larger. A transition metal's own line in a compound is less sure: r²SCAN missed 6 measured shifts of Ti, Cr, Fe and Co between gases by 0.45 eV on average, or 18% (HSE06 by 0.30 eV). The scale of Ti is set in a metallic crystal, and carries over to other materials less well. On such scales r²SCAN's binding energies of gases were off from measurements by -0.1 to +0.1 eV for Sn, -1.2 to -0.3 eV for Ti, -1.1 to -0.3 eV for Cr, +0.3 to +0.4 eV for Fe and +0.2 to +0.9 eV for Co (at most 0.3%), and no other element was tested. A distance between such a line and another element's has that error too, and shifts between like compounds should be surer. On the molecules by which we chose the PAW files, r²SCAN's shifts differed on average from those of all-electron PySCF, whose whole core relaxes, by 0.09 eV for Ti (3%; 3 molecules; 0.10 eV in the final-state part alone), 0.03 eV for O (2%; 8 molecules; 0.05 eV in the final-state part alone), 0.05 eV for C (1%; 10 molecules; 0.03 eV in the final-state part alone) and 0.17 eV for Mo (3%; 4 molecules; 0.04 eV in the final-state part alone). In tests on Al, Cu or Ru, a line moved by 0.02 eV on average and 0.07 at most with the holes twice as far apart, at the same coverage (6 holes, in PBEsol); by 0.01 eV on average and 0.02 at most with a finer k-mesh (6 holes, in PBEsol); by 0.04 eV on average and 0.14 at most with a cutoff of 600 eV and exact projectors (6 holes, in r²SCAN). At the top of a tall species the holes' distance moved one by 0.11 eV. No thicker slab of a metal was tested. No shift of a surface species from a free molecule was checked against measurements, and such a one also has the error of the face's vacuum level. The lines are for this coverage, and include the field of the species in the other cells. In three PBEsol tests outside metals, a quarter of the coverage moved a line by 0.14 to 0.37 eV, or 14 to 27% of the species' change to the vacuum level. A line also depends on its structure: bonds 0.02 Å shorter moved one molecule's Hf 4f by 0.22 eV.", "substrate": {"about": "Its own lines are of a hole in a supercell of 64 atoms of the bulk crystal, at the slab's calculated lattice. The scales' crystals have lattices of their own, so even a pure metal's line can differ a little from the one that sets its scale.", "binding_energy_eV": {"Mo 3d5/2": {"r²SCAN": 227.9, "RPBE": 227.9, "PBEsol": 227.9}}, "clean_face's_work_function_eV": {"r²SCAN": 5.09, "RPBE": 4.9, "PBEsol": 5.16}, "work_function_with_the_species_in_r²SCAN_eV": 4.04}, "lines": [{"line": "Ti 2p3/2", "atom": "Ti1", "which_is": "Ti in C9H21O3Ti, bonded to 3 O, and to 2 O of the surface", "atoms_like_it_with_itself": 1, "bond_lengths_ang": {"O": [1.77, 1.8, 1.98], "surface O": [2.0, 2.07]}, "height_over_the_clean_face's_outermost_heavy_atom_ang": 1.5, "doubt": "So cases with and without spin compare poorly.", "binding_energy_eV": {"RPBE": 456.07, "PBEsol": 456.01}, "shifts": [{"from": "free Ti(OiPr)4's Ti bonded to 4 O", "eV": {"r²SCAN": -1.0, "RPBE": -1.03, "PBEsol": -0.81}, "initial-state_part_in_r²SCAN_eV": 1.98, "final-state_part_in_r²SCAN_eV": -2.98}], "in_r²SCAN": {"bader_charge_without_and_with_the_hole_e": [2.19, 1.86], "species'_gain_of_bader_electrons_with_the_hole": 1.08, "correction_for_the_hole's_images_already_included_eV": 0.0}}, {"line": "O 1s", "atom": "O2", "which_is": "O in C3H7O, bonded to C, and to 3 Mo of the surface", "atoms_like_it_with_itself": 1, "bond_lengths_ang": {"C": [1.47], "surface Mo": [2.11, 2.18, 2.22]}, "height_over_the_clean_face's_outermost_heavy_atom_ang": 0.3, "binding_energy_eV": {"r²SCAN": 531.79, "RPBE": 531.83, "PBEsol": 532.04}, "shifts": [{"from": "free Ti(OiPr)4's O bonded to C and Ti", "eV": {"r²SCAN": 0.56, "RPBE": 0.56, "PBEsol": 0.76}, "initial-state_part_in_r²SCAN_eV": 3.0, "final-state_part_in_r²SCAN_eV": -2.44}], "in_r²SCAN": {"bader_charge_without_and_with_the_hole_e": [-1.15, -0.75], "species'_gain_of_bader_electrons_with_the_hole": 0.5, "correction_for_the_hole's_images_already_included_eV": -0.01}}, {"line": "C 1s", "atom": "C3", "which_is": "C in C3H7O, bonded to H, O and 2 C", "atoms_like_it_with_itself": 1, "bond_lengths_ang": {"H": [1.09], "O": [1.47], "C": [1.5, 1.51]}, "height_over_the_clean_face's_outermost_heavy_atom_ang": 1.7, "binding_energy_eV": {"r²SCAN": 286.18, "RPBE": 286.15, "PBEsol": 286.19}, "shifts": [{"from": "free Ti(OiPr)4's C bonded to H, O and 2 C", "eV": {"r²SCAN": -0.47, "RPBE": -0.57, "PBEsol": -0.44}, "initial-state_part_in_r²SCAN_eV": 1.46, "final-state_part_in_r²SCAN_eV": -1.93}], "in_r²SCAN": {"bader_charge_without_and_with_the_hole_e": [0.42, -0.65], "species'_gain_of_bader_electrons_with_the_hole": 0.46, "correction_for_the_hole's_images_already_included_eV": -0.02}}, {"line": "O 1s", "atom": "O4", "which_is": "O in C9H21O3Ti, bonded to C and Ti, and to Mo of the surface", "atoms_like_it_with_itself": 1, "bond_lengths_ang": {"C": [1.45], "Ti": [1.98], "surface Mo": [2.16]}, "height_over_the_clean_face's_outermost_heavy_atom_ang": 1.1, "binding_energy_eV": {"r²SCAN": 531.19, "RPBE": 531.17, "PBEsol": 531.34}, "shifts": [{"from": "free Ti(OiPr)4's O bonded to C and Ti", "eV": {"r²SCAN": -0.04, "RPBE": -0.1, "PBEsol": 0.06}, "initial-state_part_in_r²SCAN_eV": 2.17, "final-state_part_in_r²SCAN_eV": -2.21}], "in_r²SCAN": {"bader_charge_without_and_with_the_hole_e": [-1.18, -0.75], "species'_gain_of_bader_electrons_with_the_hole": 0.51, "correction_for_the_hole's_images_already_included_eV": -0.01}}, {"line": "O 1s", "atom": "O5", "which_is": "O in C9H21O3Ti, bonded to C and Ti", "atoms_like_it_with_itself": 2, "bond_lengths_ang": {"C": [1.43], "Ti": [1.8]}, "height_over_the_clean_face's_outermost_heavy_atom_ang": 2.7, "binding_energy_eV": {"r²SCAN": 530.92, "RPBE": 530.91, "PBEsol": 531.03}, "shifts": [{"from": "free Ti(OiPr)4's O bonded to C and Ti", "eV": {"r²SCAN": -0.31, "RPBE": -0.36, "PBEsol": -0.24}, "initial-state_part_in_r²SCAN_eV": 1.54, "final-state_part_in_r²SCAN_eV": -1.85}], "in_r²SCAN": {"bader_charge_without_and_with_the_hole_e": [-1.11, -0.69], "species'_gain_of_bader_electrons_with_the_hole": 0.54, "range_of_the_like_atoms'_initial-state_shifts_from_this_one_eV": [0.0, 0.12], "correction_for_the_hole's_images_already_included_eV": -0.05}}, {"line": "C 1s", "atom": "C6", "which_is": "C in C3H7O, bonded to 3 H and C", "atoms_like_it_with_itself": 2, "bond_lengths_ang": {"H": [1.09, 1.09, 1.09], "C": [1.51]}, "height_over_the_clean_face's_outermost_heavy_atom_ang": 2.2, "binding_energy_eV": {"r²SCAN": 284.76, "RPBE": 284.82, "PBEsol": 284.73}, "shifts": [{"from": "free Ti(OiPr)4's C bonded to 3 H and C", "eV": {"r²SCAN": -0.3, "RPBE": -0.37, "PBEsol": -0.28}, "initial-state_part_in_r²SCAN_eV": 1.32, "final-state_part_in_r²SCAN_eV": -1.62}], "in_r²SCAN": {"bader_charge_without_and_with_the_hole_e": [-0.04, -1.13], "species'_gain_of_bader_electrons_with_the_hole": 0.35, "correction_for_the_hole's_images_already_included_eV": -0.05}}, {"line": "C 1s", "atom": "C7", "which_is": "C in C9H21O3Ti, bonded to H, O and 2 C", "atoms_like_it_with_itself": 3, "bond_lengths_ang": {"H": [1.1], "O": [1.45], "C": [1.51, 1.51]}, "height_over_the_clean_face's_outermost_heavy_atom_ang": 2.0, "binding_energy_eV": {"r²SCAN": 286.07, "RPBE": 286.05, "PBEsol": 286.05}, "shifts": [{"from": "free Ti(OiPr)4's C bonded to H, O and 2 C", "eV": {"r²SCAN": -0.58, "RPBE": -0.68, "PBEsol": -0.57}, "initial-state_part_in_r²SCAN_eV": 1.27, "final-state_part_in_r²SCAN_eV": -1.85}], "in_r²SCAN": {"bader_charge_without_and_with_the_hole_e": [0.49, -0.58], "species'_gain_of_bader_electrons_with_the_hole": 0.44, "range_of_the_like_atoms'_initial-state_shifts_from_this_one_eV": [-0.09, 0.0], "correction_for_the_hole's_images_already_included_eV": -0.04}}, {"line": "C 1s", "atom": "C8", "which_is": "C in C9H21O3Ti, bonded to 3 H and C", "atoms_like_it_with_itself": 6, "bond_lengths_ang": {"H": [1.09, 1.09, 1.09], "C": [1.51]}, "height_over_the_clean_face's_outermost_heavy_atom_ang": 2.8, "binding_energy_eV": {"r²SCAN": 284.65, "RPBE": 284.73, "PBEsol": 284.63}, "shifts": [{"from": "free Ti(OiPr)4's C bonded to 3 H and C", "eV": {"r²SCAN": -0.41, "RPBE": -0.46, "PBEsol": -0.38}, "initial-state_part_in_r²SCAN_eV": 1.03, "final-state_part_in_r²SCAN_eV": -1.44}], "in_r²SCAN": {"bader_charge_without_and_with_the_hole_e": [-0.01, -1.08], "species'_gain_of_bader_electrons_with_the_hole": 0.36, "range_of_the_like_atoms'_initial-state_shifts_from_this_one_eV": [-0.12, 0.12], "correction_for_the_hole's_images_already_included_eV": -0.08}}, {"line": "Mo 3d5/2", "atom": "Mo9", "which_is": "surface Mo bonded to O and 10 Mo, and to O of the species", "atoms_like_it_with_itself": 3, "bond_lengths_ang": {"O": [2.05], "Mo": "2.61 to 3.17", "species O": [2.11]}, "height_over_the_clean_face's_outermost_heavy_atom_ang": -1.1, "binding_energy_eV": {"r²SCAN": 228.2, "RPBE": 228.16, "PBEsol": 228.16}, "shifts": [{"from": "the substrate's own line", "eV": {"r²SCAN": 0.31, "RPBE": 0.26, "PBEsol": 0.27}, "initial-state_part_in_r²SCAN_eV": 0.43, "final-state_part_in_r²SCAN_eV": -0.12}], "in_r²SCAN": {"bader_charge_without_and_with_the_hole_e": [0.62, 0.17], "range_of_the_like_atoms'_initial-state_shifts_from_this_one_eV": [-0.04, 0.05], "correction_for_the_hole's_images_already_included_eV": 0.0}}, {"line": "O 1s", "atom": "O10", "which_is": "surface O bonded to 3 Mo, and to Ti of the species", "atoms_like_it_with_itself": 2, "bond_lengths_ang": {"Mo": [2.02, 2.03, 2.2], "species Ti": [2.07]}, "height_over_the_clean_face's_outermost_heavy_atom_ang": 0.1, "binding_energy_eV": {"r²SCAN": 530.56, "RPBE": 530.59, "PBEsol": 530.83}, "in_r²SCAN": {"bader_charge_without_and_with_the_hole_e": [-1.18, -0.8], "range_of_the_like_atoms'_initial-state_shifts_from_this_one_eV": [0.0, 0.14], "correction_for_the_hole's_images_already_included_eV": 0.0}}, {"line": "Mo 3d5/2", "atom": "Mo11", "which_is": "surface Mo bonded to 2 O and 10 Mo, and to O of the species", "atoms_like_it_with_itself": 1, "bond_lengths_ang": {"O": [2.04, 2.23], "Mo": "2.68 to 3.20", "species O": [2.22]}, "height_over_the_clean_face's_outermost_heavy_atom_ang": -1.0, "binding_energy_eV": {"r²SCAN": 228.38, "RPBE": 228.33, "PBEsol": 228.34}, "shifts": [{"from": "the substrate's own line", "eV": {"r²SCAN": 0.48, "RPBE": 0.43, "PBEsol": 0.45}, "initial-state_part_in_r²SCAN_eV": 0.64, "final-state_part_in_r²SCAN_eV": -0.16}], "in_r²SCAN": {"bader_charge_without_and_with_the_hole_e": [0.72, 0.28], "correction_for_the_hole's_images_already_included_eV": 0.0}}], "agreement_of_the_functionals": {"shifts_whose_sign_they_agree_on": 9, "shifts_whose_sign_they_disagree_on": 0, "other_shifts_within_0.1_eV_of_zero_in_one_or_more": 1, "their_mean_span": "0.12 eV, or 27% of the shifts' mean size"}, "clean_face's_top_atoms'_binding_energies_in_r²SCAN_eV": ["O bonded to 3 Mo, 0.0 Å deep: 530.12", "Mo bonded to 2 O and 10 Mo, 1.1 Å deep: 228.29", "Mo bonded to O and 10 Mo, 1.2 Å deep: 228.05", "Mo bonded to 14 Mo, 3.4 Å deep: 228.01"], "structure": {"about": "In Å, with z along the outward normal. The atoms with lines are numbered, and the rest of the species and the slab's nearest atoms follow.", "cell_ang": [[13.704, 0.0, 0.0], [-5.41, 13.261, 0.0], [0.0, 0.0, 23.0]], "atoms": ["Ti1 0.00 0.00 0.00", "O2 1.90 -4.43 -1.26", "C3 1.90 -4.71 0.19", "O4 -0.80 1.77 -0.40", "O5 -0.98 -0.96 1.17", "C6 3.32 -4.63 0.70", "C7 -1.20 2.83 0.52", "C8 0.00 3.38 1.27", "Mo9 0.34 -4.68 -2.66", "O10 -1.41 -0.37 -1.46", "Mo11 2.06 -2.64 -2.57", "C 3.16 -0.72 2.05", "C 2.55 0.65 1.78", "C 3.52 1.58 1.08", "O 1.40 0.48 0.98", "H 2.44 -1.37 2.55", "H 3.46 -1.18 1.10", "H 4.04 -0.62 2.68", "H 2.22 1.10 2.72", "H 3.89 1.11 0.16", "H 3.05 2.52 0.81", "H 4.38 1.79 1.72", "C -1.97 -2.67 2.51", "C -2.08 -1.86 1.23", "C -3.40 -1.11 1.17", "H -1.02 -3.20 2.57", "H -2.06 -2.01 3.37", "H -2.77 -3.41 2.55", "H -2.01 -2.53 0.36", "H -3.44 -0.45 0.31", "H -4.22 -1.83 1.10", "H -3.53 -0.52 2.08", "C 0.96 -3.75 0.86", "H 0.93 -3.97 1.93", "H 1.30 -2.72 0.73", "H -0.05 -3.85 0.46", "H 1.52 -5.74 0.26", "H 3.73 -3.63 0.57", "H 3.97 -5.35 0.19", "H 3.33 -4.88 1.77", "C -2.29 2.29 1.43", "H -0.31 4.26 1.83", "H 0.79 3.67 0.57", "H 0.39 2.64 1.96", "H -1.62 3.62 -0.11", "H -2.64 3.10 2.08", "H -3.13 1.92 0.85", "H -1.91 1.48 2.05", "O 1.01 -1.13 -1.31", "Mo -3.01 -0.63 -2.67", "Mo -0.46 -1.68 -2.69", "O 3.74 -2.21 -1.49", "O 0.03 -6.34 -1.50", "Mo -1.05 1.52 -2.52", "Mo 3.00 -5.66 -2.67", "O -3.88 0.85 -1.53", "O 5.15 -8.28 -1.53", "O 7.65 -9.37 -1.53", "O 2.59 -7.33 -1.50", "Mo -2.08 -3.71 -2.71", "O 10.19 -10.38 -1.54", "Mo 0.66 -6.24 -4.83", "Mo 3.48 -8.74 -2.66", "Mo -0.05 -3.19 -4.91", "Mo 4.64 -3.64 -2.67", "Mo 1.72 -1.14 -4.88", "Mo 4.01 -0.62 -2.70", "Mo 2.46 -4.20 -4.88", "Mo -1.57 -6.76 -2.65", "Mo 1.52 0.36 -2.76", "O -2.45 -5.30 -1.51", "Mo 0.96 -7.75 -2.65"]}, "run_times": ["the ground state of a slab in VASP, in PBEsol and then RPBE and then r²SCAN (162 atoms): 7,693 s on 32 vCPUs (AMD EPYC).", "a core hole of a slab in VASP, in PBEsol and then RPBE and then r²SCAN, 11 runs (162 atoms): 4,910 to 12,664 s each on 32 vCPUs (AMD EPYC, Intel Xeon)."]}